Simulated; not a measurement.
{"formula": "CaGaTaO5", "space_group": "C2/c", "property": "Seebeck coefficient against doping and temperature", "of": {"carriers": "electrons"}, "method": {"name": "Boltzmann equation at a constant relaxation time, on HSE06's bands with spin–orbit coupling, as our own script fitted them to its levels and r²SCAN's", "program": "The DFT code and BoltzTraP2 26.3.1", "known_error": "In our only tests with gaps over 1 eV in r²SCAN, on three oxides and TiCoSb, whose gaps reach 2.2 eV, it fell short of all 14 measured coefficients, typically by a third."}, "notes": ["BoltzTraP2 interpolated the bands from 274 k-points that symmetry leaves distinct, and misses further points near the edges by about 1 meV.", "Each mass is that of one parabolic band with as many electrons and the same conductivity or Seebeck coefficient.", "The values without an axis are for grains of all orientations side by side. In so low a symmetry the axes are the conductivity's principal ones, which are found anew at each doping and temperature.", "While one sign of carrier conducts, the coefficient depends on how the relaxation time changes with energy, and not on its length. The second set of values has scattering in proportion to the density of states, which in doped crystals missed measurements by more, nearly always falling short, and sometimes had the wrong sign.", "Doping only moves the Fermi level in the static crystal's bands, which is crude at 10²¹ per cm³. Phonon drag and polarons are left out, and whether the crystal can be so doped or so heated isn't calculated.", "The remaining notes are on the crystal's structure and ground state.", "In a wide-gap oxide of Ti, V, Nb, Ta, Mo or W, the gap in r²SCAN is typically 0 to 15% below the measured edge of absorption, by our tests."], "structure": {"cell": {"a": 6.757, "b": 9.067, "c": 7.418, "beta": 114.16}, "sites": [["Ca", "4e", 0, 0.3301, 0.25], ["Ga", "4e", 0, 0.6839, 0.25], ["Ta", "4a", 0, 0, 0], ["O", "4e", 0, 0.0715, 0.25], ["O", "8f", 0.1056, 0.2021, 0.6054], ["O", "8f", 0.1934, 0.4467, 0.9189]], "relaxed_in": "r²SCAN", "starting_structure": "a calculated one from the Alexandria database"}, "values": {"net_doping_per_cm3": [1e+18, 1e+19, 1e+20, 1e+21], "seebeck_coefficient_microvolt_per_K": {"300 K": [-482, -288, -121, -57], "600 K": [-593, -397, -214, -105], "900 K": [-677, -480, -290, -147]}, "seebeck_coefficient_with_scattering_by_density_of_states_microvolt_per_K": {"300 K": [-421, -230, -72, 24], "600 K": [-515, -318, -134, -8], "900 K": [-578, -380, -189, -44]}, "seebeck_coefficient_by_axis_microvolt_per_K": {"best conducting": {"300 K": [-489, -294, -128, -72], "600 K": [-612, -416, -234, -126], "900 K": [-704, -507, -317, -168]}, "second": {"300 K": [-477, -282, -113, -13], "600 K": [-568, -371, -183, -35], "900 K": [-624, -426, -232, -66]}, "third": {"300 K": [-472, -277, -107, -1], "600 K": [-559, -362, -173, -21], "900 K": [-613, -415, -221, -52]}}, "conductivity_over_relaxation_time_1e18_per_ohm_m_s": {"300 K": [0.032, 0.32, 3.0, 20], "600 K": [0.028, 0.28, 2.6, 19], "900 K": [0.023, 0.23, 2.2, 17]}, "conductivity_over_relaxation_time_by_axis_1e18_per_ohm_m_s": {"best conducting": {"300 K": [0.054, 0.53, 5.2, 46], "600 K": [0.051, 0.51, 5.0, 44], "900 K": [0.047, 0.47, 4.6, 42]}, "second": {"300 K": [0.023, 0.23, 2.1, 8.9], "600 K": [0.018, 0.18, 1.6, 7.4], "900 K": [0.013, 0.13, 1.1, 6.0]}, "third": {"300 K": [0.019, 0.19, 1.6, 5.6], "600 K": [0.014, 0.14, 1.2, 4.8], "900 K": [0.0093, 0.092, 0.83, 3.9]}}, "fermi_level_above_the_conduction_band_bottom_eV": {"300 K": [-0.08, -0.02, 0.07, 0.27], "600 K": [-0.22, -0.1, 0.04, 0.24], "900 K": [-0.4, -0.22, -0.03, 0.21]}, "conductivity_mass_in_electron_masses": {"300 K": [0.88, 0.89, 0.95, 1.4], "600 K": [1.0, 1.0, 1.1, 1.5], "900 K": [1.2, 1.2, 1.3, 1.6]}, "seebeck_mass_in_electron_masses": {"300 K": [0.92, 0.93, 0.98, 1.9], "600 K": [1.1, 1.1, 1.2, 1.9], "900 K": [1.4, 1.4, 1.5, 2.0]}, "highest_power_factor_over_relaxation_time_1e10_W_per_m_K2_s": {"300 K": 6.4, "600 K": 21, "900 K": 38}, "doping_at_that_power_factor_per_cm3": {"300 K": 1e+21, "600 K": 1e+21, "900 K": 1e+21}, "seebeck_coefficient_at_that_power_factor_microvolt_per_K": {"300 K": -57, "600 K": -105, "900 K": -147}, "with_a_coefficient_of_at_least_100_microvolt_per_K": {"highest_power_factor_over_relaxation_time_1e10_W_per_m_K2_s": {"300 K": 4.3}, "doping_at_that_power_factor_per_cm3": {"300 K": 1e+20}, "seebeck_coefficient_at_that_power_factor_microvolt_per_K": {"300 K": -121}}, "gap_of_these_bands_eV": 5.28}, "ground_state": {"method": "r²SCAN", "program": "dft", "energy_above_hull_meV_per_atom": 6, "magnetic_order": "none"}, "notes_on_the_results": {"notes": ["The bands are r²SCAN's, corrected by a fit to HSE06's own levels at 40 k-points. Near the edges the fit misses a point that is left out of it by about 2 meV, on average.", "The bands have a gap of 5.28 eV, against a gap of 4.18 eV in r²SCAN with spin–orbit coupling.", "Within 0.3 eV of their bottom, the conduction bands have minima at Γ (one valley).", "The highest power factor is sought among the dopings of 10¹⁷ to 10²¹ per cm³ that give the coefficient the carriers' own sign, and leave the Fermi level within 0.5 eV of the gap. At 300, 600 and 900 K it is still rising at one of those limits. At 300 K its coefficient is under 100 μV/K in size, so the carriers' own conduction of heat would leave a poor thermoelectric."]}, "run_times": {"this_property": ["r²SCAN+SOC single point with band energies, 6 runs (16 atoms, 45 k-points): from 13 s (bands at 5 k-points) to 42 s (bands at 111 k-points) on 16 vCPUs (AMD EPYC), summing to 2.6 min.", "Gaussian-process model of a hybrid's correction to the bands, 3 runs: 2 to 3 s each on 4 vCPUs (AMD EPYC), summing to 7 s.", "HSE06+SOC single point with band energies, 2 runs (16 atoms, 3×3×3 k-mesh, light settings): 1.7 min (bands at 12 k-points) and 2.0 min (bands at 18 k-points) on 16 vCPUs (AMD EPYC).", "BoltzTraP2, band interpolation and Boltzmann transport (16 atoms, 16 bands, 274 irreducible k-points): 9 s on 4 vCPUs (AMD EPYC).", "BoltzTraP2, band interpolation and search for valleys (16 atoms, 16 bands, 274 irreducible k-points): 4 s on 4 vCPUs (AMD EPYC).", "Together these used 1.7 vCPU-hours."]}}